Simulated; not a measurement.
{"material": "Ruddlesden–Popper Sr₄Ti₃O₁₀, as a (001) film at +2% biaxial strain", "wanted": "its permittivity, soft modes and gap, as a capacitor's dielectric", "series": ["Ruddlesden–Popper Srₙ₊₁TiₙO₃ₙ₊₁, as a (001) film at +2% biaxial strain: n changes", "Ruddlesden–Popper Sr₄Ti₃O₁₀, as a (001) film under biaxial strain: the strain changes", "Ruddlesden–Popper A₄Ti₃O₁₀, as a (001) film at +2% biaxial strain: A changes", "Ruddlesden–Popper Sr₄M₃O₁₀, as a (001) film at +2% biaxial strain: M changes"], "method": "Plane-wave PAW DFT in VASP 6.6.1 (a patched build, r10), at 0 K and without spin, in a neutral periodic cell, Sr₈Ti₆O₂₀. It has a cutoff of 600 eV, mostly the GW potentials, a correction for Pulay stress, and 16 k-points, moved a quarter of a step off Γ. The learned potential PET-MAD searched for distortions from 33 shaken starts, and PBEsol relaxed its lowest 2 minima and went on from the lowest. Each functional relaxed the atoms and the lattice itself, and went on downhill wherever a vibration at Γ was unstable, alone or with a strain, whose stiffness was taken from the learned potential. So only distortions with this cell's period were tried. The film is a bulk cell with no surfaces, which can stretch and shear out of its plane. Its strain is counted from the stress-free cell's lattice in the same functional, made tetragonal at its own volume, and is positive in tension. Force constants are by central differences: along all 99 directions in PBEsol, and along the soft and polar ones (19 in r²SCAN+rVV10 and 19 in the LDA) in the others, with PBEsol's between the rest. Optical permittivities and Born charges are by perturbation theory, which VASP doesn't have for meta-GGAs. So each permittivity that is labelled r²SCAN+rVV10 has that functional's structure and forces, but PBEsol's optical part and Born charges on that structure. For fields of 1 MV/cm, the atoms are relaxed at fixed strain under the field's forces on their zero-field Born charges, with the symmetry that the field leaves. Gaps are on a finer mesh through Γ. A hybrid's is for the r²SCAN+rVV10 structure, as PBEsol's gap there plus the hybrid's change from it on a coarse mesh. The dielectric-dependent hybrid is PBE0 with its share of exact exchange set to 1 over PBEsol's mean optical permittivity there.", "definitions": "Permittivities are relative and at fixed strain, for one domain with classical ions at 0 K, and have no part from moving walls, hopping defects or carriers. a, b and c are the conventional axes of the ideal Ruddlesden–Popper structure, as this cell deforms them. Where it shears them, values along a, b and c are along the three perpendicular directions that lie nearest to them. A mean is a third of the trace. A numerical range is for every force constant being 0.1 eV/Å² stiffer or softer, and a permittivity is given as over a value where a direction that carries a dipole is too flat to resolve. The permittivity between two fields is the change in electric displacement over the change in field, each applied to the relaxed cell. An axis's soft mode is the lowest transverse vibration that gives at least a tenth of the ions' permittivity along it, or else the one that gives most. Where several give about a tenth, a slight change in the forces can change which that is. Even with no strain, a film's plane can split equal vibrations, and so their share. A negative frequency is an imaginary one. A polar distortion is one that allows a polarisation which the ions on their ideal sites wouldn't, and may be only a dopant's off-centring. Shifts are from the nearest ideal sites, less the anions' mean shift. Their polarisation has no part from the electrons, and includes that of the atoms that move around a dopant or vacancy, which isn't ferroelectricity. Space groups hold within 0.012 Å, and coordinations are Hoppe's effective ones. A cell's framework is the bonds of the cations on Ti's sites, up to 1.3 times each one's mean length. The cell counts as its phase while it keeps most of the ideal framework's bonds, gains few others, and keeps roughly its shape, so it may be tilted, distorted, or rebuilt around a dopant.", "known_errors": ["Against measurements, where the first method is judged by marks that were set beforehand. In these checks alone, a cell with any polar distortion counts as having a 1/ε of 0, since none of the measured crystals is ferroelectric.", "1/ε of titanates and KTaO₃ at room temperature, in r²SCAN+rVV10, PBEsol and the LDA: 5 values are off by a mean 46%, 61% and 32%, or with signs −43%, −61% and −12% (mark 20%). That misses. Scored again afterwards, with each polar cell's own permittivity: 5 values are off by a mean 36%, 42% and 32%, or with signs −33%, −41% and −12%.", "1/ε of rutile, titanates and BaZrO₃ under 50 K, in r²SCAN+rVV10, PBEsol and the LDA: 6 values are off by a mean 32%, 49% and 31%, or with signs −27%, −49% and −2.7% (mark 20%). That misses.", "1/ε between undoped oxides or their axes, in r²SCAN+rVV10, PBEsol and the LDA: 20 changes are off by 23%, 24% and 26% of their mean size (mark 50%); the sign is right in 20, 20 and 20 of 20 (mark 80%). That passes. Scored again afterwards, with each polar cell's own permittivity: 20 changes are off by 24%, 26% and 26% of their mean size; the sign is right in 20, 19 and 20 of 20.", "Whether a crystal, alloy or strained film is ferroelectric when cold, in r²SCAN+rVV10, PBEsol and the LDA: it's right in 17, 15 and 17 of 19 (mark 80%). That passes.", "Anatase's soft mode under strain, with no measurement on strained rutile, in r²SCAN+rVV10, PBEsol and the LDA: 3 changes are off by 113%, 121% and 62% of their mean size (mark 50%); the sign is right in 3, 3 and 3 of 3 (mark 100%). That misses.", "SrTiO₃'s permittivity between ±1 MV/cm at room temperature, from a fit that is probably extrapolated, and which of two directions in rutile a field lowers more, in r²SCAN+rVV10, PBEsol and the LDA: 1 value is off by 39%, 54% and 17%, or with signs 39%, 54% and 17% (mark 30%); the sign is right in 1, 1 and 1 of 1 (mark 100%). That misses.", "Undoped oxides' soft modes at room temperature, in r²SCAN+rVV10, PBEsol and the LDA: 11 values are off by a mean 17%, 27% and 15%, or with signs −14%, −27% and −9% (mark 15%). That misses.", "Lattice constants from rutile to RuO₂, IrO₂ and SnO₂, in r²SCAN+rVV10, PBEsol and the LDA: 6 changes are off by 10%, 17% and 16% of their mean size (mark 20%); the sign is right in 6, 6 and 6 of 6 (mark 100%). That passes.", "Undoped oxides' lattice constants at room temperature, in r²SCAN+rVV10, PBEsol and the LDA: 12 values are off by a mean 0.2%, 0.3% and 1.2%, or with signs −0.2%, −0.3% and −1.2% (mark 0.5%). That passes.", "Undoped oxides' optical permittivity, which for the first method is PBEsol's on its structure, in r²SCAN+rVV10, PBEsol and the LDA: 7 values are off by a mean 15%, 16% and 15%, or with signs 15%, 16% and 15% (mark 10%). That misses.", "Undoped oxides' gaps, mostly optical ones, in HSE06, the dielectric-dependent hybrid, r²SCAN+rVV10, PBEsol and the LDA: 18 values are off by a mean 8%, 6%, 29%, 42% and 40%, or with signs −2.6%, 3.0%, −29%, −42% and −40% (mark 10%); 11 changes are off by 38%, 20%, 38%, 48% and 43% of their mean size (mark 50%); the sign is right in 10, 11, 10, 9 and 10 of 11 (mark 80%). That passes.", "A ferroelectric cell's permittivity is that of one frozen domain. So a dopant or strain that makes it more polar can lower it here, and yet raise it at room temperature, by bringing the Curie point nearer. No such permittivity has a check against measurements.", "A finer k-mesh moved a soft mode's force constant by up to 0.1 eV/Å² in rutile, anatase and SrTiO₃, which is about 3% of a permittivity of 100, and 30% of one of 1,000. Equivalent axes can differ by as much. Four cases were repeated whole on finer meshes, which moved their gaps by under 1%.", "In the first 63 repeats in Quantum ESPRESSO, with other potentials, PBEsol's 1/ε differed by a median 3%. Soft crystals differed more: KTaO₃'s permittivity was about 330 here and 2,500 there, and BaO's 109 and 75.", "The learned potential slightly favours polar forms. Of the first 135 cells that were searched again from another seed, two ended lower, by 1 and 4 meV per formula unit. "], "doubts": ["Some of these results are doubtful; see the notes after them."], "static_permittivity_normal_to_the_film": {"r²SCAN+rVV10": 29.3, "PBEsol": 30.5, "LDA": 28.5}, "static_permittivity_along_a_b_c": {"r²SCAN+rVV10": [93.5, 93.5, 29.3], "PBEsol": [79.2, 79.2, 30.5], "LDA": [106, 106, 28.5]}, "mean_static_permittivity": {"r²SCAN+rVV10": 72.1, "PBEsol": 63.0, "LDA": 80.0}, "principal_static_permittivities": {"r²SCAN+rVV10": [29.3, 65.8, 121], "PBEsol": [30.5, 60.7, 97.7], "LDA": [28.5, 87.4, 124]}, "optical_permittivity_along_a_b_c": {"PBEsol on the r²SCAN+rVV10 structure": [5.4, 5.4, 5.45], "PBEsol": [5.37, 5.37, 5.42], "LDA": [5.5, 5.5, 5.49]}, "normal to the film": {"static_permittivity's_numerical_range": {"r²SCAN+rVV10": [28.9, 29.6], "PBEsol": [30.0, 31.0], "LDA": [28.1, 28.9]}, "permittivity_between_fields_of_±1_MV_per_cm": {"r²SCAN+rVV10": 29.2, "PBEsol": 30.4, "LDA": 28.5}, "polarisation_gained_in_each_field_uC_per_cm2": {"r²SCAN+rVV10": [2.5, 2.5], "PBEsol": [2.61, 2.61], "LDA": [2.43, 2.43]}, "energy_stored_in_each_field_J_per_cm3": {"r²SCAN+rVV10": [1.25, 1.25], "PBEsol": [1.3, 1.3], "LDA": [1.21, 1.21]}}, "soft_mode_along_a_b_c_per_cm": {"r²SCAN+rVV10": [111, 111, 180], "PBEsol": [124, 124, 173], "LDA": [121, 121, 181]}, "its_share_of_the_ions'_permittivity": {"r²SCAN+rVV10": [0.49, 0.49, 0.26], "PBEsol": [0.3, 0.3, 0.27], "LDA": [0.29, 0.29, 0.24]}, "the_cell's_lowest_and_highest_optical_vibration_per_cm": {"PBEsol": [54, 796]}, "gap_eV": {"r²SCAN+rVV10": 2.45, "PBEsol": 2.15, "LDA": 2.04, "HSE06": 3.59, "dielectric-dependent hybrid": 3.73}, "dielectric-dependent_hybrid's_share_of_exact_exchange": 0.185, "space_group": {"r²SCAN+rVV10": "Aea2, with a polar distortion", "PBEsol": "Aea2, with a polar distortion", "LDA": "Aea2, with a polar distortion"}, "a_b_c_A": {"r²SCAN+rVV10": [3.971, 3.971, 27.714], "PBEsol": [3.964, 3.964, 27.605], "LDA": [3.926, 3.926, 27.352]}, "angles_deg": {"r²SCAN+rVV10": [90.0, 90.0, 90.0], "PBEsol": [90.0, 90.0, 90.0], "LDA": [90.0, 90.0, 90.0]}, "volume_per_formula_unit_A3": {"r²SCAN+rVV10": 218.53, "PBEsol": 216.91, "LDA": 210.79}, "mean_polar_shift_of_Ti_along_a_b_c_A": {"r²SCAN+rVV10": [-0.086, -0.086, 0.0], "PBEsol": [-0.095, -0.095, 0.0], "LDA": [-0.074, -0.074, 0.0]}, "polarisation_of_the_ions'_shifts_by_formal_charges_uC_per_cm2": {"r²SCAN+rVV10": 16.3, "PBEsol": 18.4, "LDA": 14.9}, "mean_angle_at_the_anions_that_join_octahedra_deg": {"r²SCAN+rVV10": 174.1, "PBEsol": 171.8, "LDA": 172.2}, "as_a_film": {"normal_along_a_b_c": [0.0, 0.0, 1.0], "mean_stress_in_the_plane_GPa": {"r²SCAN+rVV10": 4.8, "PBEsol": 4.0, "LDA": 5.0}, "energy_over_the_stress-free_cell_meV_per_formula_unit": {"r²SCAN+rVV10": 148.3, "PBEsol": 120.2, "LDA": 143.1}}, "what_explains_them_in_r²SCAN+rVV10": {"by_element": {"Sr": {"mean_bond_A": 2.715, "shortest_bond_A": 2.458, "coordination": 10.0, "largest_shift_A": 0.11, "mean_PBEsol_born_charge_along_a_b_c_e": [2.47, 2.47, 2.66]}, "Ti": {"mean_bond_A": 1.954, "shortest_bond_A": 1.886, "coordination": 5.7, "largest_shift_A": 0.13, "mean_PBEsol_born_charge_along_a_b_c_e": [6.37, 6.37, 6.22]}, "O": {"largest_shift_A": 0.07, "mean_PBEsol_born_charge_along_a_b_c_e": [-2.9, -2.9, -2.93]}}, "framework's_bonds": {"ideal": 36, "lost": 0, "new": 0}, "valence_edge": {"over_the_mean_potential_at_the_oxygen_cores_eV": 122.12, "elements'_shares": {"O": 0.98}}, "conduction_edge": {"over_the_mean_potential_at_the_oxygen_cores_eV": 124.57, "elements'_shares": {"Ti": 0.9, "O": 0.06}}}, "changes": {"from": "Ruddlesden–Popper Sr₄Ti₃O₁₀, as a (001) film at 0% biaxial strain", "1000 over the static permittivity normal to the film": {"r²SCAN+rVV10": 7.8, "PBEsol": 7.7, "LDA": 6.9, "methods_agree_on_the_sign": "yes"}, "1000 over the mean static permittivity": {"r²SCAN+rVV10": 8.5, "PBEsol": 13.9, "LDA": 5.7, "methods_agree_on_the_sign": "yes"}, "the permittivity between fields of ±1 MV/cm normal to the film": {"r²SCAN+rVV10": -8.6, "PBEsol": -9.4, "LDA": -7.0, "methods_agree_on_the_sign": "yes"}, "the gap, in eV": {"r²SCAN+rVV10": 0.18, "PBEsol": 0.27, "LDA": 0.16, "HSE06": 0.19, "dielectric-dependent hybrid": 0.28, "methods_agree_on_the_sign": "yes"}}, "r²SCAN+rVV10_structure": {"cell_A": [[3.971, 3.971, 0.0], [3.971, -3.971, 0.0], [-1.986, -1.986, -13.857]], "fractional_positions": {"Sr": "0.1953 0.4973 0.4037; 0.0571 0.5009 0.1370; 0.6953 0.0027 0.4037; 0.2916 0.9973 0.5963; 0.5571 0.9991 0.1370; 0.4201 0.0009 0.8630; 0.7916 0.5027 0.5963; 0.9201 0.4991 0.8630", "Ti": "0.3468 0.4997 0.7195; 0.1273 0.9997 0.2805; 0.8468 0.0003 0.7195; 0.9839 0.0000 0.0000; 0.6273 0.5003 0.2805; 0.4839 0.5000 0.0000", "O": "0.1152 0.2524 0.7198; 0.1177 0.7473 0.7246; 0.2996 0.5085 0.5809; 0.4421 0.4900 0.8610; 0.3931 0.2527 0.2754; 0.6152 0.2476 0.7198; 0.2187 0.0085 0.4191; 0.7996 0.9915 0.5809; 0.0811 0.9900 0.1390; 0.9421 0.0100 0.8610; 0.2588 0.2523 0.0027; 0.3954 0.7476 0.2802; 0.6177 0.7527 0.7246; 0.2560 0.7477 0.9973; 0.8954 0.7524 0.2802; 0.8931 0.2473 0.2754; 0.7187 0.4915 0.4191; 0.5811 0.5100 0.1390; 0.7560 0.7523 0.9973; 0.7588 0.2477 0.0027"}}, "notes_on_the_results": {"doubts": ["In r²SCAN+rVV10, PBEsol and the LDA the cell is polar, so its permittivity may be a frozen ferroelectric's, and far from that at room temperature."]}, "run_times": ["a search with the learned potential PET-MAD, 2 runs (34 atoms): 131 to 154 s each on 16 vCPUs (AMD EPYC, Intel Xeon).", "PBEsol relaxation in VASP, 6 runs (34 atoms): 493 to 883 s each on 32 vCPUs (AMD EPYC).", "PBEsol forces on displaced atoms in VASP, 8 runs (34 atoms): 913 to 2,276 s each on 32 vCPUs (AMD EPYC, Intel Xeon).", "r²SCAN+rVV10 relaxation in VASP, 4 runs (34 atoms): 1,236 to 2,195 s each on 32 vCPUs (AMD EPYC, Intel Xeon).", "PBEsol permittivity and Born charges by perturbation theory in VASP, 3 runs (34 atoms): 2,208 to 3,528 s each on 32 vCPUs (AMD EPYC, Intel Xeon).", "r²SCAN+rVV10 forces on displaced atoms in VASP, 11 runs (34 atoms): 529 to 1,375 s each on 32 vCPUs (AMD EPYC, Intel Xeon).", "r²SCAN+rVV10 relaxation under constant forces in VASP (34 atoms): 1,240 s on 32 vCPUs (AMD EPYC).", "r²SCAN+rVV10 levels on a fine mesh in VASP (34 atoms): 356 s on 32 vCPUs (AMD EPYC).", "PBEsol relaxation under constant forces in VASP (34 atoms): 395 s on 32 vCPUs (Intel Xeon).", "PBEsol levels on a fine mesh in VASP, 3 runs (34 atoms): 301 to 347 s each on 32 vCPUs (AMD EPYC).", "LDA relaxation in VASP, 2 runs (34 atoms): 602 to 623 s each on 32 vCPUs (AMD EPYC).", "LDA forces on displaced atoms in VASP, 6 runs (34 atoms): 377 to 1,421 s each on 32 vCPUs (AMD EPYC).", "LDA permittivity and Born charges by perturbation theory in VASP (34 atoms): 2,489 s on 32 vCPUs (AMD EPYC).", "LDA relaxation under constant forces in VASP (34 atoms): 737 s on 32 vCPUs (AMD EPYC).", "LDA levels on a fine mesh in VASP (34 atoms): 350 s on 32 vCPUs (AMD EPYC).", "HSE06 single point in VASP, 2 runs (34 atoms): 1,611 to 1,776 s each on 32 vCPUs (AMD EPYC).", "dielectric-dependent hybrid single point in VASP (34 atoms): 1,283 s on 32 vCPUs (AMD EPYC)."]}